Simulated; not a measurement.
{"formula": "Cd2Zn2TeSe3", "space_group": "C2", "property": "lattice thermal conductivity", "of": {"temperature_K": 300}, "method": {"name": "the phonons' Boltzmann equation with three-phonon, four-phonon and isotope scattering, and wave-like tunnelling between branches, on forces from r²SCAN+rVV10", "program": "The DFT code, phono3py 4.13 and FourPhonon 1.3, with our own scripts for the force constants", "known_error": "In our test of r²SCAN near 300 K on 44 crystals that are bonded in three dimensions, it lay typically 13% above single crystals' measured values and 50% above polycrystals', and one in ten was off by a factor of 2."}, "notes": ["Cd and Zn are ordered here on sites with like surroundings, over which a real sample may mix them at random. The conductivity is the ordered model's. Scattering by disorder is left out, so the disordered alloy's may be several times lower, above all where it mixes unlike masses.", "The conductivity is a mean over directions, for the perfect lattice as it is at 0 K, whether or not that survives to this temperature.", "The force constants were fitted to the forces in 178 randomly displaced supercells, with Born charges found by perturbation theory with r²SCAN.", "The strongest bonds set the cubic forces' share, which says little of a loosely held atom.", "The carriers' medians are weighted by the heat that each mode carries, and that of the free path needn't be the product of the other two. These medians follow whichever modes still carry the heat, so more scattering can raise them.", "Branches are counted from the lowest at each wavevector.", "The phonons' mesh has 1,210 wavevectors, and a listed mode's share of the heat is that of all its equivalent wavevectors together. The modes nearest Γ also stand for the longer waves that the mesh misses, so their shares, and those of the lowest frequencies, depend on the mesh. The four-phonon rates are sampled at random, so the lifetime and share of a mode that is scattered mostly that way can be far off.", "Tunnelling between branches is in the conductivity, and is left out of the shares of the heat and of the medians.", "The grains' walls are taken to scatter every phonon. The values by axis within one grain have the bulk crystal's tunnelling.", "An element's sites are numbered in the order in which the structure lists them.", "Wavevectors q are in the reciprocal axes of the conventional cell.", "The values leave out spin–orbit coupling.", "The remaining notes are on the crystal's structure and ground state.", "The gap in r²SCAN+rVV10 is typically 20 to 30% too narrow, by our tests.", "With spin–orbit coupling a gap in r²SCAN+rVV10 is usually too narrow, so it needn't be nearer the real one than the gap without."], "structure": {"cell": {"a": 13.194, "b": 6.001, "c": 6.009, "beta": 116.52}, "sites": [["Cd", "4c", 0.1294, 0, 0.869], ["Zn", "4c", 0.1299, 0.5229, 0.3917], ["Te", "2a", 0, 0.2897, 0], ["Se", "2b", 0, 0.7364, 0.5], ["Se", "4c", 0.2499, 0.2645, 0.7224]], "relaxed_in": "r²SCAN+rVV10", "starting_structure": "a calculated one from the Open Quantum Materials Database"}, "values": {"conductivity_W_per_m_K": 4.8, "conductivity_by_axis_W_per_m_K": {"a": 4.7, "b": 4.8, "c": 4.8}, "principal_conductivities_W_per_m_K": [4.7, 4.8, 5.0], "isotopically_pure_conductivity_W_per_m_K": 4.9, "conductivity_in_100_nm_grains_W_per_m_K": 2.4, "conductivity_by_axis_within_one_100_nm_grain_W_per_m_K": {"a": 2.3, "b": 2.5, "c": 2.5}, "frequency_below_which_heat_is_carried_in_100_nm_grains_cm-1": {"50%": 38, "90%": 102}, "percent_of_heat_by_the_lowest_three_branches_in_100_nm_grains": 60, "lattice_thermal_diffusivity_mm2_per_s": 3.2, "isochoric_heat_capacity_MJ_per_m3_K": 1.49, "heat_carriers": {"median_free_path_nm": 110, "median_speed_km_per_s": 2.0, "median_lifetime_ps": 57, "percent_of_heat_capacity_that_carries_half_the_heat": 0.59}, "frequency_below_which_heat_is_carried_cm-1": {"50%": 28, "90%": 79}, "percent_of_heat_by_frequency_cm-1": {"0 to 20": 30, "20 to 40": 43, "40 to 60": 11, "60 to 80": 5, "80 to 100": 5, "100 to 120": 3, "over 120": 3}, "percent_of_heat_by_branch": {"1": 28, "2": 27, "3": 24, "4": 2, "5": 3, "6": 2, "7 to 24": 15}, "modes_that_carry_the_most_heat": [{"branch": 3, "at": "q = (0, 1/11, 0)", "equivalent_wavevectors": 2, "frequency_cm-1": 19, "speed_km_per_s": 3.7, "lifetime_ps": 180, "percent_of_heat": 3.0}, {"branch": 3, "at": "q = (0, 0, 1/11)", "equivalent_wavevectors": 2, "frequency_cm-1": 22, "speed_km_per_s": 3.9, "lifetime_ps": 150, "percent_of_heat": 2.8}, {"branch": 3, "at": "q = (1/5, 0, 0)", "equivalent_wavevectors": 2, "frequency_cm-1": 20, "speed_km_per_s": 3.4, "lifetime_ps": 160, "percent_of_heat": 2.5}, {"branch": 3, "at": "q = (1/5, 1/11, 0)", "equivalent_wavevectors": 4, "frequency_cm-1": 29, "speed_km_per_s": 3.7, "lifetime_ps": 82, "percent_of_heat": 2.4}, {"branch": 3, "at": "q = (0, 1/11, 1/11)", "equivalent_wavevectors": 4, "frequency_cm-1": 31, "speed_km_per_s": 4.0, "lifetime_ps": 68, "percent_of_heat": 2.4}, {"branch": 3, "at": "q = (1/5, 0, −1/11)", "equivalent_wavevectors": 2, "frequency_cm-1": 23, "speed_km_per_s": 3.8, "lifetime_ps": 120, "percent_of_heat": 2.3}, {"branch": 3, "at": "q = (1/5, 1/11, −1/11)", "equivalent_wavevectors": 4, "frequency_cm-1": 32, "speed_km_per_s": 3.9, "lifetime_ps": 60, "percent_of_heat": 1.9}, {"branch": 2, "at": "q = (0, 1/11, 1/11)", "equivalent_wavevectors": 4, "frequency_cm-1": 15, "speed_km_per_s": 2.6, "lifetime_ps": 140, "percent_of_heat": 1.9}], "heat_capacity_weighted_anharmonic_linewidth_percent_of_frequency": 1.9, "cubic_forces_at_classical_thermal_displacements_percent_of_harmonic": 23, "four_phonon_percent_of_heat_carrying_phonons_scattering": 18, "tunnelling_percent_of_conductivity": 2}, "ground_state": {"method": "r²SCAN+rVV10", "program": "dft", "energy_above_hull_meV_per_atom": 25, "magnetic_order": "none"}, "notes_on_the_results": {"notes": ["The direction of the lowest principal value lies 24° from a.", "The conductivity would be 24% higher without four-phonon scattering, and 1% lower in the relaxation-time approximation.", "Our own correction for the longest sound waves, which phono3py's mesh samples poorly, gives 15% of the conductivity.", "Tunnelling isn't calculated again for the mean values without four-phonon scattering, with one isotope of each element and in grains, but is held at 0.10 W/(m K).", "By the fitted force constants, the lowest optical mode at Γ is 47 cm⁻¹, with 56% of its kinetic energy on Cd, 22% on Se (17% on Se2) and 12% on Te; and the lowest mode of the waves that double the cell, at q = (1/2, 1/2, 1/2), is 35 cm⁻¹, with 51% of its kinetic energy on Cd, 27% on Te and 16% on Se. Under 40 cm⁻¹ the fit can be off by tens of cm⁻¹, and can hide a weak instability.", "A separate calculation of its harmonic spectrum, by frozen waves, found no imaginary mode at its own wavevectors."]}, "run_times": {"this_property": ["Drawing of randomly displaced supercells: 1 s on 4 vCPUs (AMD EPYC).", "r²SCAN+rVV10 single point, 144 runs: from 8 s (32 atoms, 9 k-points) to 33 s (40 atoms, 16 k-points) on 16 vCPUs (AMD EPYC), summing to 38 min.", "r²SCAN+rVV10 single point, 38 runs (24 atoms): from 27 s to 43 s (both of those: 12 k-points) on 4 vCPUs (AMD EPYC), summing to 20 min.", "r²SCAN DFPT permittivity and Born charges with their ground state (8 atoms, 120 k-points, 8×8×8 k-mesh for the density and further k-points of its own for the field's response): 3.5 min on 16 vCPUs (Intel Xeon).", "phono3py and FourPhonon, phonon Boltzmann transport with three-phonon scattering and randomly sampled four-phonon processes, after a fit of force constants to given forces (8 atoms, 1,210 three-phonon q-points): 4.9 min on 16 vCPUs (Intel Xeon).", "Together these used 14 vCPU-hours."]}}